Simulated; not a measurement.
{"formula": "MgHfRh2", "space_group": "P4/mmm", "property": "Bader charges", "method": {"name": "r²SCAN, with Bader's analysis of the density", "program": "our DFT code", "known_error": "In our tests on over 100 crystals, our DFT code's and VASP's mean charges of an element differed by 0.01 e in the median, and by about 0.3 e at most, in perchlorates, where our DFT code's match a calculation with all the electrons."}, "notes": ["A Bader charge is not an oxidation state: in a salt it's usually smaller, and in an alloy it also counts how the atoms share the space.", "Our own script averages the atoms' charges, and gives any maximum of the density on a bond between two like atoms of a non-metal or metalloid to those atoms.", "Electrons between the atoms, as in an electride, count as an atom's unless the density has a maximum there.", "The values leave out spin–orbit coupling."], "values": {"mean_charges_e": {"Mg": 1.59, "Hf": 1.61, "Rh": -1.6}, "mean_basin_volumes_Å3": {"Mg": 5.2, "Hf": 13.0, "Rh": 22.6}}, "structure": {"cell": {"a": 4.403, "c": 3.267}, "sites": [["Mg", "1a", 0, 0, 0], ["Hf", "1c", 0.5, 0.5, 0], ["Rh", "2e", 0, 0.5, 0.5]], "relaxed_in": "r²SCAN", "starting_structure": "a calculated one from the Open Quantum Materials Database"}, "ground_state": {"method": "r²SCAN", "program": "our DFT code", "energy_above_hull_meV_per_atom": 21, "magnetic_order": "none"}, "notes_on_the_results": {"notes": ["The remaining notes are on the crystal's structure and ground state.", "The crystal lies 21 meV per atom above another structure of this formula, one from the Materials Project in space group Fm-3m."]}, "run_times": {"this_property": ["Our DFT code, r²SCAN single point with Bader charges (4 atoms, 3,240 k-points): 33 s on 4 vCPUs (Intel Xeon)."]}}